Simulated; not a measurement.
{"formula": "C18H15CrNO3", "space_group": "P-1", "property": "point defect", "of": {"defect": "S on O's site", "site": ["O", "2i", 0.4058, 0.0954, 0.0324]}, "method": {"name": "r²SCAN+rVV10 supercell at one k-point, searched from several starting structures in PBEsol, relaxed in VASP, given its energies by single points in our DFT code, corrected for its size, and set against HSE06's band edges", "program": "VASP 6.6.1 for the supercells' structures, with our DFT code for their energies, our DFT code for the band edges and the permittivity, and pydefect 0.10.1 for the correction", "known_error": "This sort of defect wasn't checked systematically, but donors' levels deeper than 0.1 eV were 0.4 eV from measured ones on average, and anion vacancies' 0.6 eV; formation energies were 0.5 eV off for Schottky and Frenkel pairs, nearly all in halides, and a like calculation of neutral oxygen vacancies was 0.8 eV off. All those tests but the oxygen vacancies' had VASP's energies for the supercells, and not our DFT code's. The cells weren't relaxed again in our DFT code, which would usually change the energies only slightly."}, "notes": ["Charges from +2 to −2 were calculated, in a supercell of 152 atoms whose images lie 10.8 Å apart. There, at one mean-value k-point, away from Γ, VASP relaxed 17 defect structures with PBEsol, and then, with r²SCAN+rVV10, the best at each charge that the defect held. A relaxation stops, often at its first step in the second functional, once it is predicted to gain under 4 meV more in the first or 8 meV in the second, and that gain is counted. One that runs out of steps may have up to 50 meV left. The size correction (after Kumagai and Oba) uses a static permittivity of 3.2 to 3.6 by axis. Of three sites it is on the one that is lowest at a charge of 0, by 0.05 and 0.13 eV in PBEsol. Its other charges were started only there, and on another site its levels may differ.", "The remaining notes are on the crystal's structure and ground state.", "In a crystal of molecules, the gap in r²SCAN+rVV10 was typically 35 to 45% narrower than by G₀W₀ in our tests."], "caution": "Some of these results are doubtful; see the notes after them.", "values": {"host_band_gap_eV": 3.98, "stable_charges": [0], "transition_levels": [], "formation_energy_with_fermi_level_at_valence_band_top_eV": {"+1": 1.28, "0": 1.01, "-1": 5.29}, "formation_energy_with_fermi_level_in_mid_gap_eV": 1.01, "growth_for_these_energies": {"chemical_potentials_from_elements_at_0_K_eV": {"S": -0.55, "O": -2.6}, "in_equilibrium_with": ["the phases into which the crystal would decompose, in its place", "elemental C", "solid CH₄ from the Materials Project", "solid CrO(OH) from the Materials Project", "solid NH₃·H₂O", "solid Cr(OH)₃ (structure by analogy)", "solid (NH₄)₂S from OQMD"]}}, "structure": {"cell": {"a": 7.853, "b": 10.054, "c": 10.762, "alpha": 92.39, "beta": 110.73, "gamma": 107.06}, "sites": [["N", "2i", 0.0404, 0.3791, 0.2054], ["H", "2i", 0.0699, 0.9368, 0.4097], ["H", "2i", 0.0721, 0.1541, 1.0163], ["H", "2i", 0.1019, 0.6754, 0.0205], ["H", "2i", 0.0969, 0.0255, 0.8231], ["H", "2i", 0.117, 0.8557, 0.6132], ["H", "2i", 0.1569, 0.3247, 0.576], ["H", "2i", 0.1826, 0.8096, 0.8476], ["H", "2i", 0.2481, 0.7647, 0.449], ["H", "2i", 0.2201, 0.5085, 0.0619], ["H", "2i", 0.2597, 0.559, 0.7944], ["H", "2i", 0.2844, 0.3914, 0.8501], ["H", "2i", 0.35, 0.5381, 0.519], ["H", "2i", 0.4333, 0.6547, 0.3543], ["H", "2i", 0.4261, 0.6616, 0.1187], ["H", "2i", 0.4201, 0.3746, 0.2122], ["Cr", "2i", 0.292, 0.9383, 0.2351], ["C", "2i", 0.0058, 0.1729, 0.9147], ["C", "2i", 0.0201, 0.1004, 0.8066], ["C", "2i", 0.0285, 0.7603, 0.6321], ["C", "2i", 0.0636, 0.7353, 0.7633], ["C", "2i", 0.0733, 0.8768, 0.3253], ["C", "2i", 0.0955, 0.7295, 0.1069], ["C", "2i", 0.1221, 0.3393, 0.4718], ["C", "2i", 0.1744, 0.7801, 0.3476], ["C", "2i", 0.1859, 0.4744, 0.3056], ["C", "2i", 0.1878, 0.7059, 0.238], ["C", "2i", 0.2308, 0.4587, 0.4404], ["C", "2i", 0.3004, 0.6036, 0.2661], ["C", "2i", 0.359, 0.0306, 0.1084], ["C", "2i", 0.3459, 0.4902, 0.82], ["C", "2i", 0.3534, 0.5651, 0.1482], ["C", "2i", 0.3786, 0.1107, 0.3365], ["C", "2i", 0.468, 0.075, 0.6944], ["C", "2i", 0.4789, 0.4748, 0.1829], ["O", "2i", 0.3164, 0.0875, 0.6493], ["O", "2i", 0.4058, 0.0954, 0.0324], ["O", "2i", 0.434, 0.2221, 0.4]], "relaxed_in": "r²SCAN+rVV10", "starting_structure": "a measured one from the Crystallography Open Database"}, "ground_state": {"method": "r²SCAN+rVV10", "program": "our DFT code", "energy_above_hull_meV_per_atom": 273, "magnetic_order": "none"}, "notes_on_the_results": {"notes": ["Aligned by the mean electrostatic potential, HSE06's valence-band top lies 0.41 eV below r²SCAN+rVV10's, and its conduction-band bottom 0.43 eV above r²SCAN+rVV10's, whose gap is 3.14 eV with the supercell's settings. Unless it is said below, a deep level stays put while those edges move, so its depth changes by that edge's shift.", "The formation energies and levels are from single points in our DFT code with r²SCAN+rVV10, at the same k-point, on the structures that VASP relaxed: the perfect cell's and the defect's at charges of +2, +1, 0 and −1. The elements' energies are our DFT code's too, as the chemical potentials are. The structures, the spins and the orbitals that decide which states count are VASP's. So are r²SCAN's own gap and band edges above.", "The defect is neutral at every Fermi level, with no level in the gap. No positive state was found to be stable in the gap (though the crossing (+1/0) lies only 0.27 eV inside the valence band). No negative state was found to be stable in the gap (though the crossing (0/−1) lies only 0.30 eV inside the conduction band).", "At a charge of 0, it has 1 C at 1.58 Å, where O had 1 C at 1.16 Å, and lies 0.4 Å off the site.", "By these energies the crystal can't form from H₂, N₂ and O₂ at 1000 K and 1 bar (−0.71 eV for H, −1.03 eV for N and −1.10 eV for O), so, of the growths that its competing phases allow, the one that needs the least of those gases is taken, whether or not it is the best. These energies put the crystal 273 meV per atom above its competing phases of other formulas, so it is taken as level with them, which narrows the chemical potentials' range or fixes them.", "No growth is in equilibrium with so unstable a crystal. Its own atoms' chemical potentials are on average 0.27 eV higher than those that are used, and one element's may be many times that, which would shift the formation energies, but not the levels. The supercell's shape and volume were held, and the strain around this S reaches its images, so the formation energies may be too high or too low.", "At a charge of +1 and −1, where it isn't stable, the last carriers may be the band's own, which only so small a cell holds near the defect. An electron that might trap itself beside it wasn't sought. Only the nearest neighbours are listed, so longer bonds may be left out. In such a compound of Cr, HSE06's gap may be too wide as well as too narrow, and the levels' depths err with it. The edges' error also passes into the formation energies of charged states, and of those with a shallow or localised carrier.", "At one or more charges, the potentials at the distant atoms, on which the correction for the supercell's size is aligned, disagree among themselves. So that correction is unusually uncertain there, and the values that it's likeliest to spoil aren't given.", "The remaining notes are on the crystal's structure and ground state.", "Its volume ends 5% smaller than in the measured structure from which it began. The calculation leaves out thermal and zero-point expansion."]}, "run_times": {"this_property": ["Our DFT code, r²SCAN single point, 2 runs (76 atoms): 13 s (18 k-points) and 30 s (60 k-points) on 16 vCPUs (Intel Xeon).", "Our DFT code, r²SCAN single point with band energies, 3 runs (76 atoms): from 33 s (18 k-points, bands at 30 k-points) to 82 s (18 k-points, bands at 96 k-points) on 16 vCPUs (Intel Xeon), summing to 2.5 min.", "Our DFT code, HSE06 single point with band energies (76 atoms, 12 k-points, bands at 2 k-points): 4.7 min on 32 vCPUs (Intel Xeon).", "Our DFT code, r²SCAN DFPT Γ-point phonons, permittivity and Born charges with their ground state (76 atoms, 18 k-points, further k-points of its own for the field's response): 5.8 min on 16 vCPUs (Intel Xeon).", "pydefect, finite-size charge corrections, 15 runs: 2 to 4 s each on 4 vCPUs (AMD EPYC), summing to 44 s.", "Our DFT code, r²SCAN+rVV10 single point, 5 runs (152 atoms, 1 k-point): from 38 s to 3.5 min (spin-polarised, charged cell) on 4 vCPUs (Intel Xeon), summing to 9.0 min.", "Our DFT code, r²SCAN+rVV10 single point with band energies (76 atoms, 36 k-points, bands at 4 k-points): 59 s on 16 vCPUs (Intel Xeon).", "Its runs, timed or not, include those on the perfect crystal, and any on an element, but not those behind its hull of competing phases."]}}